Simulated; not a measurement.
{"formula": "BaMg6Zn4", "space_group": "P-6m2", "property": "relaxed structure and formation energy", "method": {"name": "r²SCAN", "program": "dft", "known_error": "On alloys and other crystals with few anions or none in our tests, it missed measured formation enthalpies by 0.05 eV per atom and volumes by 1.5% on average. Its competing phases and elements may have used any of our builds. Put on one zero, their energies agreed within 0.13 meV per atom in nine of ten, but about one magnetic run in fifty ended in another state."}, "notes": ["A learned potential took the relaxation's first steps, and DFT finished it. No distortion of lower symmetry was looked for, except any that an order of spins or orbitals brings, so the crystal may be unstable against one.", "The hull is built from a list of measured and predicted phases of these elements, in the same method. Most of those were relaxed by a learned potential and then loosely by DFT, which in a few left the potential's cell as it was.", "The states at the Fermi level are averaged over about 0.1 eV.", "A label such as Mg1 counts that element's sites, in the structure's order.", "The formation energy is relative to bcc Ba, hcp Mg and hcp Zn.", "Our list of phases has no other structure of this formula, so none was compared."], "values": {"formation_energy_eV_per_atom": -0.144, "energy_above_hull_meV_per_atom": 9, "cohesive_energy_eV_per_atom": 1.8, "band_gap_eV": 0.0, "states_at_fermi_level_per_eV_per_atom": 0.39, "unenhanced_sommerfeld_coefficient_mJ_per_K2_per_mol_of_atoms": 0.91, "density_g_per_cm3": 3.77, "volume_Å3_per_atom": 21.83, "magnetic_order": "none", "dimensions_of_bonding": 3, "is_polar": false, "nearest_neighbours_Å": {"Mg–Zn": 2.69, "Zn–Zn": 2.74, "Ba–Mg": 3.58}, "neighbours": {"Ba": "12 Mg (6 at 3.58 and 6 at 3.93 Å) and 6 Zn at 3.70 Å", "Mg1": "5 Zn (1 at 2.69 and 4 at 2.85 Å), 6 Mg (2 at 3.14 and 4 at 3.28 Å) and 2 Ba at 3.93 Å", "Mg2": "4 Zn (2 at 2.85 and 2 at 2.86 Å), 6 Mg (2 at 3.01 and 4 at 3.28 Å) and 2 Ba at 3.58 Å", "Zn1": "9 Mg (3 at 2.69 and 6 at 2.86 Å)", "Zn2": "2 Zn at 2.74 Å, 6 Mg at 2.85 Å and 2 Ba at 3.70 Å"}, "lowest_mixture_of_other_formulas": [{"formula": "BaMg9Zn2", "space_group": "I4_1/amd", "share_of_atoms": 0.636, "formation_energy_eV_per_atom": -0.113, "structure_is_from": "Alexandria"}, {"formula": "BaMg4Zn9", "space_group": "I4/mcm", "share_of_atoms": 0.239, "formation_energy_eV_per_atom": -0.204, "structure_is_by_analogy": true}, {"formula": "BaZn5", "space_group": "Cmcm", "share_of_atoms": 0.125, "formation_energy_eV_per_atom": -0.26, "structure_is_from": "the Materials Project"}], "energy_above_that_mixture_meV_per_atom": 9}, "structure": {"cell": {"a": 7.804, "c": 4.552}, "sites": [["Ba", "1a", 0, 0, 0], ["Mg", "3j", 0.5326, 0.4674, 0], ["Mg", "3k", 0.2047, 0.7953, 0.5], ["Zn", "1c", "1/3", "2/3", 0], ["Zn", "3k", 0.7839, 0.2161, 0.5]], "relaxed_in": "r²SCAN", "before_relaxation": {"source": "a calculated one from the Alexandria database", "space_group": "P-6m2", "cell": {"a": 7.864, "c": 4.574}, "sites": [["Ba", "1a", 0, 0, 0], ["Mg", "3j", 0.5331, 0.4669, 0], ["Mg", "3k", 0.2038, 0.7962, 0.5], ["Zn", "1c", "1/3", "2/3", 0], ["Zn", "3k", 0.7856, 0.2144, 0.5]]}}, "notes_on_the_results": {"notes": ["The relaxed crystal is itself among the listed phases, one from Alexandria.", "No lower state came from starting with parallel spins."]}, "run_times": {"relaxation_and_ground_state": ["The learned potential PET-MAD, first guess at the structure, which DFT may not use (11 atoms): 11 s on 4 vCPUs (AMD EPYC).", "r²SCAN single point, 5 runs (11 atoms): from 14 s (200 k-points, light settings) to 24 s (200 k-points, spin-polarised, light settings) on 4 vCPUs, summing to 97 s.", "r²SCAN relaxation, 2 runs (11 atoms): 11 s (200 k-points, 5 steps) and 30 s (539 k-points, 4 steps) on 4 vCPUs (AMD EPYC).", "r²SCAN single point with band energies (11 atoms, 225 k-points, bands at 116 k-points): 2.0 min on 4 vCPUs (AMD EPYC 7R43).", "Together these used 18 vCPU-minutes."]}}